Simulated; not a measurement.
{"formula": "Cr4Ni", "space_group": "Fmmm", "property": "plasma frequency and Fermi velocity", "method": {"name": "r²SCAN", "program": "The DFT code and BoltzTraP2 26.3.1", "known_error": "In our tests on 28 metals, its plasma frequencies missed the measured ones by 13% in the median and were mostly too high, most of all in the magnets Fe and FeSn, at 1.7 and 2.6 times the measured."}, "notes": ["BoltzTraP2 interpolated the bands from 1911 irreducible k-points. The sums over the Fermi surface are at 300 K, without spin–orbit coupling. The plasma frequency is Drude's, unscreened. All electrons are taken to have one mean free path λ, which isn't calculated. Correlations that make electrons heavier are left out.", "These are the figures of the magnetic order that is given, and can change much with that order.", "The remaining notes are on the crystal's structure and ground state.", "r²SCAN puts the magnetic metals Cr, Fe and Co too low in energy beside many of their compounds, so one that has been made can seem unstable, most of all where that element is among its competing phases.", "r²SCAN can give a metal moments that are too large, or that the real one lacks, and can choose the wrong order.", "r²SCAN's large moments on Cr made several metals' volumes over 5% too large in our tests."], "values": {"plasma_frequency_eV": 2.58, "rms_fermi_velocity_1e5_m_per_s": 2.35, "resistivity_times_mean_free_path_1e-16_ohm_m2": 20.1, "lowest_plasma_frequency_eV": 2.08, "highest_plasma_frequency_eV": 3.08, "resistivity_times_mean_free_path_along_best_axis_1e-16_ohm_m2": 13.6, "resistivity_times_mean_free_path_along_worst_axis_1e-16_ohm_m2": 30.8}, "structure": {"cell": {"a": 3.01, "b": 4.059, "c": 20.383}, "sites": [["Cr", "8i", 0, 0, 0.1984], ["Cr", "8i", 0, 0, 0.4042], ["Ni", "4a", 0, 0, 0]], "relaxed_in": "r²SCAN", "starting_structure": "a calculated one from the Alexandria database"}, "ground_state": {"method": "r²SCAN", "program": "dft", "energy_above_hull_meV_per_atom": 57, "magnetic_order": "antiferromagnetic"}, "notes_on_the_results": {"notes": ["The plasma frequency is 3.08 eV along b, 2.49 along a and 2.08 along c, with a root mean square of 2.58. On their own k-mesh, these sums have 0.58 states per eV and atom at the Fermi level.", "The resistivity times λ is 13.6 × 10⁻¹⁶ Ω m² along b, 23.2 along a and 30.8 along c, with a harmonic mean of 20.1."]}, "run_times": {"this_property": ["r²SCAN single point with band energies, 11 runs (10 atoms, 720 k-points, spin-polarised): from 11 s (bands at 119 k-points) to 55 s (bands at 320 k-points) on 16 vCPUs, summing to 4.6 min.", "BoltzTraP2, band interpolation and Boltzmann transport, 4 runs (10 atoms): from 5 s (14 bands, 119 irreducible k-points) to 36 s (16 bands, 1,911 irreducible k-points) on 4 vCPUs (AMD EPYC), summing to 57 s.", "Together these used 77 vCPU-minutes."]}}